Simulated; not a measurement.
{"formula": "Ti3Ag2In3", "space_group": "Immm", "property": "orbital make-up of the electronic states", "method": {"name": "r²SCAN, with Löwdin's projections of the states", "program": "our DFT code", "known_error": "In our tests on 61 crystals, our DFT code and VASP agreed within 0.05 eV on a centre and 1 point on a share nine times in ten, but another choice of orbitals often changes a share by 10 to 60% of itself, and typically moves a centre by 0.1 eV, or by 0.3 for an early metal's d and 0.7 for a metal's p."}, "notes": ["Our DFT code projects the states on free atoms' orbitals, made orthogonal by Löwdin's method, and our own script averages over energy, so counts and shares are approximate.", "A shell's centre is the mean energy of the middle 80% of its filled states, over all its element's atoms, and its marks are the means around their 10% and 90% points. Its count includes its share of the bonds, so a formally empty shell has one too.", "Energies are from the Fermi level, and states are counted down to −12 eV, or −17 for Ti 3d, In 5s and In 5p. A shell may have gaps between its marks, so its centre is a mean and needn't be a level. Weight in a distant band can pull a mark far out, and the centre too.", "Densities of states are of both spins, and are converged to about 5%, except beside narrow peaks and in dips. Those at the Fermi level are averaged over about 0.1 eV, so beside a steep edge they take in its tail.", "The rest of the states lies in shells that aren't named, such as most elements' outer s, or in no orbital, as between the atoms. Most metals' empty p shells aren't projected on, so their neighbours' counts and shares take in part of that weight.", "These states are calculated without spin–orbit coupling, which would split In 5p.", "The remaining notes are on the crystal's structure and ground state.", "r²SCAN can give a metal moments that are too large, or that the real one lacks, and can choose the wrong order."], "values": {"filled_shells": {"Ti 3d": {"electrons_per_atom": 2.9, "centre_eV": -1.34, "lower_mark_eV": -4.2, "upper_mark_eV": -0.3}, "Ag 4d": {"electrons_per_atom": 9.8, "centre_eV": -5.5, "lower_mark_eV": -6.4, "upper_mark_eV": -4.4}, "In 5s": {"electrons_per_atom": 1.1, "centre_eV": -6.39, "lower_mark_eV": -8.8, "upper_mark_eV": -2.6}, "In 5p": {"electrons_per_atom": 2.6, "centre_eV": -3.15, "lower_mark_eV": -6.9, "upper_mark_eV": -0.9}}, "states_at_the_fermi_level_per_eV_per_atom": 0.44, "mean_states_per_eV_per_atom_in_ranges_from_the_fermi_level": {"−1.5 to 0 eV": 0.67, "−0.3 to 0 eV": 0.37, "0 to 0.3 eV": 0.5, "0 to 1.5 eV": 0.9}, "shares_at_the_fermi_level_percent": {"Ti 3d": 75, "In 5p": 12, "Ag 4d": 2, "In 5s": 2, "the rest": 9}, "states_at_the_fermi_level_per_eV_per_atom_of_its_element": {"Ti 3d": 0.88, "Ag 4d": 0.041, "In 5s": 0.02, "In 5p": 0.15}}, "structure": {"cell": {"a": 4.254, "b": 4.354, "c": 16.097}, "sites": [["Ti", "2a", 0, 0, 0], ["Ti", "4j", 0.5, 0, 0.1246], ["Ag", "4i", 0, 0, 0.2481], ["In", "2c", 0.5, 0.5, 0], ["In", "4j", 0.5, 0, 0.3678]], "relaxed_in": "r²SCAN", "starting_structure": "a calculated one from the Alexandria database"}, "ground_state": {"method": "r²SCAN", "program": "our DFT code", "energy_above_hull_meV_per_atom": 46, "magnetic_order": "antiferromagnetic"}, "notes_on_the_results": {"notes": ["Within 1.5 eV of the Fermi level the density of states, per eV and atom and averaged over about 0.1 eV, is highest (1.48) at the upper end of that range. Within 1.5 eV of the Fermi level it is lowest (0.36) at −0.15 eV."]}, "run_times": {"this_property": ["Our DFT code, r²SCAN single point with density of states (16 atoms, 6×6×6 k-mesh, 1,584-point k-mesh for the density of states, spin-polarised): 4.7 min on 16 vCPUs (AMD EPYC)."]}}